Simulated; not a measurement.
{"material": "amorphous Si₆₄C₂₉O₇ at 2.610 g/cm³", "family": "covalent amorphous films", "design": {"base": "Si", "second": "O", "second_percent": 7, "third": "C", "third_percent": 29, "fourth": null, "fourth_percent": 0, "packing": 105}, "nominal_atomic_percent": {"C": 29.0, "O": 7.0, "Si": 64.0}, "method": "One cell of this glass, which learned potentials quenched from the melt and DFT then relaxed. One cell's values scatter about the glass's. Springs hindered gas molecules from forming while it was hot, and O from bonding to C or H. The density is an input. So fast a quench leaves far more dangling bonds than a real film has, and the composition may really crystallise or unmix. VASP then calculated the cells in r²SCAN+rVV10 at one k-point, without spin. A cell counts as relaxed if no force is over 0.15 eV/Å. A learned potential proposes how the ions follow a strain or a field, and directions in which it slides are pinned. That can leave one cell's modulus a fifth too high. The moduli are Voigt's averages, an upper bound. Neighbours are counted within 0.4 Å of the sum of their covalent radii but not across four-membered rings, and their means are over the atoms other than hydrogen. The mean bond length averages each kind of bond's median, and leaves out bonds to hydrogen. The formation energy is from the elements' crystals and molecules, whose runs had their own cutoff and k-meshes, with no correction. The electrons' responses are plain r²SCAN's. The spectrum is of independent electrons on a finer mesh, with the empty bands raised by HSE06's shift. The index is at 633 nm, from ε∞ in a finite field, with that spectrum's dispersion. A defect's absorption can pull a cell's index below √ε∞.", "check_against_measurements": {"summary": "Against measurements on deposited films, at their measured densities, this method's mean error, and its root-mean-square error in a change, were: Young's modulus 15% high and 31% (9 cases, and 4 with no value); index 31% high and 76% (10 cases, and 7 with no value); dielectric constant κ 4% low and 23% (13 cases, and 1 with no value). Over amorphous materials of all sorts, they were 1% high and 2% for 50 bond lengths, and 1% high and 13% for 53 coordination numbers. The index did no better than predicting no change. No formation energy or thermal conductivity was compared.", "properties": {"Young's modulus": {"bar": "missed, with an error in a change of 31%, against a bar of 22% and 143% for predicting no change", "least_change_taken_as_resolved": "37%"}, "dielectric constant κ": {"bar": "missed, with an error in a change of 23%, against a bar of 15% and 40% for predicting no change", "least_change_taken_as_resolved": "27%"}, "mean bond length": {"bar": "missed, with an error in a change of 2.7% among films, against a bar of 2% and 22% for predicting no change", "least_change_taken_as_resolved": "4%"}, "mean coordination number": {"bar": "missed, with an error in a change of 13% (15% among films), against a bar of 10% and 69% for predicting no change", "least_change_taken_as_resolved": "17%"}}, "failed": {"refractive index": "an error in a change of 76%, against a bar of 3.5% and 18% for predicting no change"}}, "atoms_in_the_cell": {"C": 29, "O": 7, "Si": 64}, "density_g_per_cm3": 2.61, "youngs_modulus_gpa": 183.635, "mean_coordination": 3.86, "mean_bond_length_angstrom": 2.052, "formation_energy_ev_per_atom": -0.054, "pressure_gpa": -5.19, "static_dielectric_constant": 13.687, "refractive_index": 3.532, "bulk_modulus_gpa": 95.991, "shear_modulus_gpa": 77.735, "electronic_dielectric_constant": 10.041, "hse06_gap_between_levels_at_gamma_ev": 1.194, "failures": [], "structure_from_the_learned_potential": {"cubic_cell_side_angstrom": 11.283, "positions_angstrom": {"C": [[3.594, 9.463, 7.529], [4.101, 4.644, 4.203], [1.646, 10.595, 2.507], [5.946, 7.91, 8.988], [10.328, 10.77, 8.963], [5.419, 2.125, 2.818], [1.48, 5.934, 3.237], [5.414, 2.993, 10.861], [0.611, 8.252, 7.841], [2.065, 5.717, 6.335], [4.612, 7.104, 6.117], [1.26, 2.56, 6.815], [0.622, 0.691, 0.318], [4.78, 4.103, 7.44], [8.997, 7.085, 7.949], [3.971, 5.61, 0.912], [10.662, 6.835, 5.33], [6.544, 11.065, 6.897], [9.596, 9.685, 6.139], [4.514, 10.083, 4.548], [2.689, 1.592, 4.132], [1.956, 9.732, 10.273], [3.92, 1.079, 6.843], [2.998, 6.834, 9.206], [4.122, 7.405, 3.056], [3.984, 11.272, 1.262], [1.959, 8.495, 5.075], [1.156, 11.137, 6.802], [10.296, 8.265, 10.648]], "O": [[10.738, 4.077, 6.049], [0.502, 4.23, 1.029], [10.31, 5.36, 10.19], [10.061, 1.273, 6.562], [7.974, 6.518, 10.425], [0.651, 5.194, 8.29], [6.678, 0.631, 0.831]], "Si": [[3.797, 8.307, 4.681], [7.616, 9.668, 6.185], [6.432, 9.872, 4.016], [0.401, 4.473, 2.679], [0.974, 9.329, 3.667], [8.032, 5.782, 6.894], [1.837, 9.371, 6.794], [3.433, 10.278, 9.228], [6.032, 7.121, 3.108], [5.981, 4.99, 4.093], [10.964, 1.046, 10.069], [7.088, 8.856, 1.942], [8.544, 2.093, 4.44], [0.954, 2.288, 3.606], [9.457, 6.739, 9.769], [6.435, 6.227, 9.835], [4.172, 2.772, 4.127], [1.242, 6.704, 4.991], [6.988, 3.206, 3.043], [8.537, 10.204, 9.334], [8.359, 0.411, 0.904], [6.531, 4.469, 8.172], [2.051, 10.849, 0.597], [6.406, 6.835, 5.515], [3.474, 1.256, 8.681], [2.294, 1.235, 5.974], [10.275, 7.964, 6.817], [2.429, 7.984, 10.69], [5.544, 9.624, 9.893], [3.288, 11.244, 3.154], [0.552, 7.419, 2.492], [8.835, 9.362, 0.219], [0.397, 7.416, 0.291], [6.476, 0.877, 3.801], [0.181, 9.31, 9.467], [0.521, 5.228, 10.997], [9.638, 5.259, 5.298], [8.02, 4.133, 1.224], [0.986, 4.341, 6.912], [1.232, 1.341, 8.262], [10.566, 11.042, 7.065], [4.959, 2.553, 6.335], [7.606, 8.376, 8.125], [2.956, 5.244, 10.431], [4.131, 3.405, 9.387], [1.585, 6.593, 8.003], [5.25, 1.48, 1.033], [0.285, 0.648, 2.103], [9.389, 5.141, 2.962], [9.97, 9.7, 4.269], [4.679, 10.704, 6.421], [4.356, 7.764, 7.939], [3.892, 5.349, 6.048], [6.918, 1.414, 6.027], [8.959, 2.322, 10.92], [6.695, 0.168, 8.785], [5.662, 4.806, 0.319], [6.884, 2.502, 9.662], [3.333, 5.717, 2.84], [3.988, 7.609, 1.152], [9.349, 0.341, 3.034], [9.812, 7.409, 3.639], [5.158, 9.684, 0.86], [11.012, 2.35, 5.709]]}}, "structure_relaxed_by_dft": {"cubic_cell_side_angstrom": 11.283, "positions_angstrom": {"C": [[3.597, 9.472, 7.535], [4.106, 4.656, 4.203], [1.641, 10.595, 2.501], [5.956, 7.91, 8.996], [10.321, 10.763, 8.949], [5.433, 2.141, 2.818], [1.482, 5.932, 3.222], [5.402, 2.974, 10.867], [0.616, 8.251, 7.849], [2.057, 5.724, 6.337], [4.603, 7.123, 6.125], [1.237, 2.562, 6.797], [0.617, 0.686, 0.315], [4.773, 4.089, 7.439], [9.002, 7.068, 7.953], [3.98, 5.632, 0.896], [10.654, 6.833, 5.318], [6.525, 11.048, 6.916], [9.589, 9.678, 6.136], [4.519, 10.091, 4.549], [2.69, 1.602, 4.107], [1.953, 9.744, 10.265], [3.905, 1.087, 6.84], [3.014, 6.84, 9.207], [4.115, 7.419, 3.052], [3.995, 11.278, 1.26], [1.958, 8.499, 5.082], [1.145, 11.143, 6.775], [10.304, 8.263, 10.642]], "O": [[10.726, 4.107, 6.086], [0.489, 4.195, 1.023], [10.318, 5.353, 10.207], [10.061, 1.282, 6.599], [7.984, 6.504, 10.44], [0.672, 5.177, 8.319], [6.702, 0.635, 0.829]], "Si": [[3.793, 8.313, 4.686], [7.615, 9.668, 6.187], [6.449, 9.891, 3.999], [0.419, 4.45, 2.679], [0.988, 9.31, 3.653], [8.019, 5.776, 6.891], [1.838, 9.371, 6.797], [3.439, 10.289, 9.243], [6.043, 7.099, 3.116], [5.999, 4.985, 4.094], [10.964, 1.043, 10.062], [7.085, 8.839, 1.924], [8.6, 2.08, 4.51], [0.945, 2.29, 3.6], [9.467, 6.734, 9.774], [6.449, 6.224, 9.842], [4.18, 2.782, 4.134], [1.235, 6.707, 4.987], [7.038, 3.205, 3.065], [8.542, 10.194, 9.307], [8.372, 0.419, 0.912], [6.524, 4.472, 8.163], [2.043, 10.85, 0.599], [6.401, 6.843, 5.53], [3.437, 1.25, 8.675], [2.281, 1.238, 5.954], [10.284, 7.956, 6.819], [2.439, 7.994, 10.682], [5.55, 9.622, 9.917], [3.286, 11.257, 3.142], [0.566, 7.415, 2.476], [8.84, 9.379, 0.19], [0.414, 7.436, 0.281], [6.448, 0.891, 3.802], [0.181, 9.309, 9.458], [0.509, 5.249, 11.044], [9.635, 5.243, 5.312], [8.051, 4.115, 1.209], [0.995, 4.342, 6.922], [1.2, 1.369, 8.248], [10.557, 11.038, 7.058], [4.969, 2.545, 6.324], [7.613, 8.372, 8.116], [2.95, 5.246, 10.423], [4.112, 3.387, 9.382], [1.585, 6.597, 8.01], [5.264, 1.482, 1.028], [0.266, 0.665, 2.107], [9.403, 5.125, 2.977], [9.973, 9.693, 4.264], [4.666, 10.706, 6.427], [4.361, 7.768, 7.939], [3.885, 5.364, 6.058], [6.907, 1.392, 6.015], [8.961, 2.321, 10.906], [6.704, 0.16, 8.797], [5.656, 4.79, 0.316], [6.888, 2.495, 9.669], [3.341, 5.727, 2.851], [3.978, 7.63, 1.147], [9.318, 0.319, 3.043], [9.815, 7.398, 3.606], [5.154, 9.676, 0.874], [10.952, 2.369, 5.681]]}}, "run_times": ["melt and quenches on learned NEPs in LAMMPS, and an anneal on PET-MAD-S 1.6, 6 runs (100 atoms): 3,267 to 4,605 s each on 4 vCPUs (AMD EPYC, Intel Xeon).", "r²SCAN+rVV10 relaxation in VASP, 6 runs (100 atoms): 281 to 550 s each on 16 vCPUs (AMD EPYC, Intel Xeon).", "r²SCAN response to a field in VASP, 3 runs (100 atoms): 1,074 to 1,686 s each on 16 vCPUs (AMD EPYC, Intel Xeon).", "r²SCAN+rVV10 force constants in VASP, 3 runs (100 atoms): 410 to 743 s each on 16 vCPUs (AMD EPYC, Intel Xeon).", "r²SCAN+rVV10 elastic constants in VASP, 6 runs (100 atoms): 646 to 1,112 s each on 16 vCPUs (AMD EPYC, Intel Xeon).", "HSE06 levels in VASP, 4 runs (100 atoms): 109 to 145 s each on 16 vCPUs (AMD EPYC, Intel Xeon).", "r²SCAN optical spectrum in VASP, 4 runs (100 atoms): 263 to 665 s each on 16 vCPUs (AMD EPYC, Intel Xeon).", "r²SCAN response to a field in VASP, with no result: 52 s on 16 vCPUs (AMD EPYC)."]}